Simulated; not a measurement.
{"step": "cyclo[CH2CH2CH2CH2CHCH]* → cyclo[CH2CH2CH2CHCHCH]* + H*", "face": "Co(0001)", "about": "Part of a network of reactions for the thermal atomic layer deposition of Co on itself. The slab was cut from the crystal at rev-vdW-DF2's lattice (a = 2.478, c = 4.003 Å), and is 6.0 Å thick, with its lowest 50% of atoms held. It's a magnet in rev-vdW-DF2, with up to 1.7 μB on an atom, and the learned potentials that proposed its structures take no spin. In rev-vdW-DF2's tests of this slab with Cl, CO and an adatom, a finer k-mesh than the energies' moved an energy of adsorption by up to 0.02 eV (1.2%), a wider cell (where the site was the same) by 0.01 eV (0.7%), and more held layers by 0.02 eV (0.9%), where the percentages are of those energies' mean size. r²SCAN+rVV10 makes the clean slab a stronger magnet than rev-vdW-DF2 does (1.80 μB an atom against 1.67), and can stand apart on it: counted from CH₄ and H₂, it puts a C atom 0.67 eV higher, against at most 0.13 on the pure metals without spin.", "method": "Plane-wave PAW DFT in our DFT code. rev-vdW-DF2 made the structures and vibrations, from starts that learned potentials proposed, and r²SCAN+rVV10, optB88-vdW and RPBE are single points on those structures. optB88-vdW is close kin to rev-vdW-DF2, so their agreement shows little, and RPBE has no dispersion, so it binds large fragments too weakly. A star marks what is adsorbed. Each fragment is alone in its cell on a clean face, where a film that grows is crowded and rough. Energies are electronic, with no zero-point energy unless they say so. The slab is Co64, with its lowest 32 atoms held, in a cell of 0.85 nm² by 22.5 Å, with a dipole correction. Its k-mesh is 2×2 shifted for structures and 3×3 shifted for energies, which are extrapolated from a Gaussian smearing of 0.2 eV. Each energy had a search for lower electronic states. rev-vdW-DF2's also tested for a magnet, and the other methods have spin only where it found one. Wavenumbers are with the slab held still, so by the reduced mass the stretch of a bond to one of its atoms is too low, by up to about half where that atom is much the lighter. Reactants and products are each at their lowest found, and apart, from runs that aren't among those timed here. Free molecules and solids were relaxed in rev-vdW-DF2 too, in cells and meshes of their own, and each method has one cutoff for them and the slab. Atoms count as bonded within 1.22 times the sum of their covalent radii plus 0.1 Å, and hollows of different stacking aren't told apart.", "search": "The learned potential PET-MAD began 18 scans and 40 guesses with the bonds half made, and refined the lowest, which it also tried at 24 other places. Another learned potential climbed from 32 copies of the lowest tops. DFT tried 3 of the lowest paths, and a lower one may exist. Moves between sites and conformers are taken to be faster than the step. One calculator jumped between all these structures, which is the likely cause of any warning on its trajectory's energy.", "known_errors": ["Against 15 barriers of small molecules on Ru, Rh, Ir and NiAl, derived from measurements (three are those of functionals that match molecular beams, one of them RPBE), the mean absolute error was 0.41 eV (46% of the mean size) in rev-vdW-DF2, 0.50 (55%) in r²SCAN+rVV10, 0.35 (39%) in optB88-vdW and 0.16 (18%) in RPBE. On average rev-vdW-DF2 put the 7 from the gas 0.56 eV (77%) too low, the 5 splittings on the surface 0.29 eV (31%) too low and the 3 recombinations 0.28 eV (22%) too high. In rev-vdW-DF2, 29 differences between them of over 0.2 eV (0.87 on average) were 58% off, and 86% had the right sign. So rev-vdW-DF2 missed our pass mark (0.2 eV and 25%, with differences under 50% off and 85% right in sign). RPBE met it. Trends between faces are barely tested. No measured case had a halogen, a precursor or a large ligand, or was on Mo or a silicide.", "A random 162 steps were searched again on PET-MAD alone, about three times as hard and from another seed. In rev-vdW-DF2 its top was over 0.1 eV lower (about 14% of a typical barrier) in 24, and that much higher in 11. Only 10 of the lower ones were converged saddles that lead to the products, and those were at most 0.5 eV lower.", "As a test of the program alone, VASP made r²SCAN+rVV10 single points on the same structures for 1099 steps of smaller fragments without spin. Its barriers differed from our DFT code's by a mean 0.004 eV (0.6% of their mean size), and by at most 0.03."], "outcome": "The top is a saddle that was converged on DFT's forces, with a negative curvature along its mode. DFT relaxations from its two sides gave the structures before and after it. Those could stop at 0.05 eV/Å, so either may be a shelf and no true minimum.", "top_above_the_reactants_eV": {"rev-vdW-DF2": 0.25, "r²SCAN+rVV10": 0.39, "optB88-vdW": 0.3, "RPBE": 0.37, "range": "0.14 eV, 43% of their mean size (0.14 eV without RPBE)"}, "top_above_the_free_molecule_eV": {"rev-vdW-DF2": -0.83, "r²SCAN+rVV10": -0.9, "optB88-vdW": -0.69, "RPBE": 0.88, "range": "1.78 eV, 216% of their mean size (0.21 eV without RPBE)", "signs": "differ, but only by RPBE's"}, "reaction_energy_eV": {"rev-vdW-DF2": -0.31, "r²SCAN+rVV10": -0.16, "optB88-vdW": -0.29, "RPBE": -0.17, "range": "0.15 eV, 65% of their mean size (0.15 eV without RPBE)", "signs": "agree"}, "rates": {"about": "By transition-state theory, at kT/h over the highest in free energy of the top and the two sides, with no tunnelling, diffusion or count of equivalent paths. Where two fragments meet, a constant is per site, and is to be multiplied by both coverages. The adsorbate's atoms vibrate harmonically on a rigid slab, with imaginary modes and those under 50 cm⁻¹ raised to that, which understates the entropy of what is loosely bound.", "°C": [200, 300, 400], "forward": {"rev-vdW-DF2_zero_point_change_to_the_top_eV": -0.13, "rev-vdW-DF2_prefactor_over_the_top_at_300_°C_per_s": "5.2e+12", "log10_rate_constant_per_s": {"rev-vdW-DF2": [11.4, 11.7, 11.9], "r²SCAN+rVV10": [9.9, 10.5, 10.9], "optB88-vdW": [10.9, 11.2, 11.5], "RPBE": [10.1, 10.6, 11.0], "range": [1.5, 1.2, 1.0], "range_without_RPBE": [1.5, 1.2, 1.0]}}, "backward": {"rev-vdW-DF2_zero_point_change_to_the_top_eV": -0.01, "rev-vdW-DF2_prefactor_over_the_top_at_300_°C_per_s": "1.0e+13", "log10_rate_constant_per_s": {"rev-vdW-DF2": [7.1, 8.2, 8.9], "r²SCAN+rVV10": [7.3, 8.3, 9.1], "optB88-vdW": [6.8, 8.0, 8.8], "RPBE": [7.3, 8.4, 9.1], "range": [0.5, 0.4, 0.3], "range_without_RPBE": [0.5, 0.3, 0.3]}}, "from_the_gas": {"about": "Of an ideal gas that is trapped at every collision, and then either leaves or takes this step, on 15 sites a nm².", "collisions_per_site_and_s_at_10_Pa": [8900.0, 8100.0, 7500.0], "log10_chance_per_collision": {"rev-vdW-DF2": [0.0, 0.0, 0.0], "r²SCAN+rVV10": [0.0, 0.0, 0.0], "optB88-vdW": [0.0, 0.0, 0.0], "RPBE": [-12.6, -11.2, -10.1], "range": [12.6, 11.2, 10.1], "range_without_RPBE": [0.0, 0.0, 0.0]}}}, "in_rev-vdW-DF2": {"apart": {"cyclo[CH2CH2CH2CH2CHCH]*": "C to 2 Co (×2); H to 1 Co (×2)", "cyclo[CH2CH2CH2CHCHCH]*": "C to 3 Co; C to 1 Co (×2)", "H*": "H to 3 Co"}, "along_the_path": {"before": {"eV_against_the_top_on_the_structures_mesh": -0.23, "parting_C5–H6_Å": 1.14, "bonded": "C to 1 Co; C to 2 Co"}, "top": {"eV_against_the_top_on_the_structures_mesh": 0.0, "parting_C5–H6_Å": 1.48, "bonded": "C to 1 Co (×2); C to 3 Co; H to 1 Co"}, "after": {"eV_against_the_top_on_the_structures_mesh": -0.34, "parting_C5–H6_Å": 2.28, "bonded": "C to 1 Co (×2); C to 3 Co; H to 3 Co"}}, "at_the_top": {"bonds_to_the_slab_Å": {"C1–Co(s)": [2.02], "C3–Co(s)": [2.23, 2.24, 2.29], "C5–Co(s)": [2.12], "H6–Co(s)": [1.58]}, "own_bonds_Å": {"C1–C3": 1.46, "C3–C5": 1.48, "C5–C8": 1.53, "C8–C11": 1.52, "C1–C14": 1.52, "C11–C14": 1.52}, "bader_charge_e": -0.38, "bader_charges_e": {"C1": -0.13, "C3": -0.21, "C5": -0.1, "C8": 0.05, "C11": 0.04, "C14": 0.05}, "work_function_eV": {"clean": 5.21, "with_it": 3.98}, "d_band_centre_of_the_bonded_atoms_when_clean_eV": -1.39, "moment_of_the_cell_μB": {"clean": 106.89, "with_it": 105.15}, "largest_move_of_a_slab_atom_Å": 0.14, "wavenumbers_cm-1": "854i 70 83 115 176 202 285 327 376 439 449 501 594 668 768 812 823 870 887 942 998 1030 1046 1070 1088 1104 1127 1150 1227 1252 1260 1296 1318 1328 1351 1401 1412 1426 1708 2587 2695 2869 2903 2925 2956 2957 2967 2985", "structure_Å": "C1 0.00 0.00 2.10; H2 0.79 -0.74 2.30; C3 -1.30 -0.59 1.81; H4 -1.32 -1.72 1.89; C5 -2.56 0.05 2.25; H6 -3.44 0.78 1.31; H7 -3.31 -0.69 2.55; C8 -2.42 1.18 3.27; H9 -2.33 0.71 4.27; H10 -3.33 1.80 3.28; C11 -1.19 2.05 3.02; H12 -1.12 2.85 3.78; H13 -1.31 2.59 2.05; C14 0.09 1.22 3.01; H15 0.96 1.84 2.74; H16 0.28 0.85 4.04; Co(s) -0.02 0.23 0.09; Co(s) -1.30 -1.93 0.01; Co(s) -2.54 0.23 0.14"}}, "notes": ["In RPBE the reactant lies above the free molecule at this structure, so that method's rates here mean little.", "No barrier was sought between the gas and its adsorbed state."], "run_times": ["a search for a fragment's poses with the learned potential PET-MAD (80 atoms): 648 s on 16 vCPUs (Intel Xeon).", "a search for a step's saddles with the learned potential PET-MAD (80 atoms): 659 s on 16 vCPUs (AMD EPYC).", "rev-vdW-DF2 search for a saddle and its ends in our DFT code, with the learned potential PET-MAD choosing the steps, 2 runs (80 atoms): 1,756 to 2,733 s each on 16 vCPUs (Intel Xeon).", "rev-vdW-DF2 relaxation of a slab in our DFT code (64 atoms): 82 s on 16 vCPUs (Intel Xeon).", "rev-vdW-DF2 single point on a slab in our DFT code, with a search for lower electronic states, 3 runs (64 to 80 atoms): 138 to 294 s each on 16 vCPUs (AMD EPYC, Intel Xeon).", "r²SCAN+rVV10 single point on a slab in our DFT code, with a search for lower electronic states, 2 runs (64 to 80 atoms): 241 to 387 s each on 16 vCPUs (AMD EPYC).", "optB88-vdW single point on a slab in our DFT code, with a search for lower electronic states, 2 runs (64 to 80 atoms): 277 to 362 s each on 16 vCPUs (Intel Xeon).", "RPBE single point on a slab in our DFT code, with a search for lower electronic states, 2 runs (64 to 80 atoms): 124 to 236 s each on 16 vCPUs (AMD EPYC, Intel Xeon).", "searches for saddles and their ends with a learned potential, and not DFT (80 atoms): 14 s on one shared H100.", "rev-vdW-DF2 force constants of an adsorbate by finite differences in our DFT code, 3 runs (80 atoms): 1,187 to 1,798 s each on 16 vCPUs (Intel Xeon)."]}